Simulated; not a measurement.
{"formula": "Cu4TiS4", "space_group": "I-42m", "property": "band gap", "method": {"name": "HSE06, without phonons or spin–orbit coupling, but for the values that name the coupling", "program": "dft", "known_error": "In our tests on nine compounds of Cu with an early transition metal, HSE06 was usually too wide, by 0.3 eV on average, and in two such oxides of Ag it was within 0.25."}, "notes": ["HSE06's band edges were sought on its k-mesh, at points where the ground state's bands lie at or near their edges, and where its own levels pointed to a narrower gap. So a place that symmetry doesn't fix is usually taken from those bands, and is only rough.", "Coordinates of k are in the reciprocal axes of the conventional cell."], "values": {"band_gap_eV": 2.38, "gap_type": "indirect", "valence_top_at": "near k = (0.43, 0.43, 0)", "conduction_bottom_at": "near k = (0.19, 0.19, 1)", "least_direct_gap_eV": 2.74, "least_direct_gap_at": "near k = (0.29, 0.14, 1)", "band_gap_with_spin_orbit_eV": 2.37}, "structure": {"cell": {"a": 5.412, "c": 10.557}, "sites": [["Cu", "4c", 0, 0.5, 0], ["Cu", "4e", 0, 0, 0.2583], ["Ti", "2a", 0, 0, 0], ["S", "8i", 0.2442, 0.2442, 0.1253]], "relaxed_in": "r²SCAN", "starting_structure": "a calculated one from the Materials Project"}, "ground_state": {"method": "r²SCAN", "program": "dft", "energy_above_hull_meV_per_atom": 0, "band_gap_eV": 1.59, "magnetic_order": "none"}, "notes_on_the_results": {"notes": ["The gap with spin–orbit coupling is HSE06's, less the 0.01 eV that the coupling takes from the gap in r²SCAN on this structure."]}, "run_times": {"this_property": ["HSE06 single point with band energies (9 atoms, 75 k-points, bands at 5 k-points): 41 s on 16 vCPUs (AMD EPYC).", "r²SCAN+SOC single point with band energies (9 atoms, 75 k-points, with a search for the band edges): 52 s on 16 vCPUs (AMD EPYC).", "Together these used 25 vCPU-minutes.", "Of these, the runs added for a study of the band edges with spin–orbit coupling used 14 vCPU-minutes."]}}